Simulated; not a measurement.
{"formula": "Sn3GeO5", "space_group": "P2_1", "property": "dielectric response", "method": {"name": "r²SCAN perturbation theory, at 0 K", "program": "dft", "known_error": "In our tests against measurements, in r²SCAN, electronic permittivities of main-group and closed-shell compounds were typically 4% too high (65 crystals), and static ones from 20 to 40 were 16% off (20, mostly measured at room temperature)."}, "notes": ["The indices and the reflectance, at normal incidence, hold well below the gap and above the vibrations, and the polarisability is by Clausius and Mossotti's relation. A single permittivity is a mean over directions, and the single index and the reflectance follow from the mean electronic permittivity. The principal indices are listed lowest first, and the birefringence is their spread.", "Tensors have x along a and y in the plane of a and b, and a Born tensor is that of the atom at its site's listed position, with a row for each direction of the field. An element's sites are numbered in the structure's order.", "The listed frequencies are harmonic, at Γ and transverse, with each degenerate set given once. Stability away from Γ wasn't calculated.", "The static permittivity is for a cell that keeps its shape, so it leaves out any part from a piezoelectric strain.", "The values leave out spin–orbit coupling.", "The remaining notes are on the crystal's structure and ground state.", "The gap in r²SCAN is typically 20 to 30% too narrow, by our tests."], "structure": {"cell": {"a": 5.392, "b": 10.031, "c": 5.498, "beta": 93.49}, "sites": [["Sn", "2a", 0.0002, 0, 0.0042], ["Sn", "2a", 0.0592, 0.7475, 0.5074], ["Sn", "2a", 0.4724, 0.2474, 0.0554], ["Ge", "2a", 0.4535, 0.0237, 0.5594], ["O", "2a", 0.1711, 0.6674, 0.8574], ["O", "2a", 0.2388, 0.5762, 0.3614], ["O", "2a", 0.2818, 0.0888, 0.799], ["O", "2a", 0.3212, 0.094, 0.2869], ["O", "2a", 0.4235, 0.8492, 0.5583]], "relaxed_in": "r²SCAN", "starting_structure": "a calculated one from the Open Quantum Materials Database"}, "values": {"static_permittivity": 26.4, "electronic_permittivity": 5.5, "ionic_permittivity": 20.9, "refractive_index": 2.34, "principal_refractive_indices": [2.307, 2.342, 2.383], "birefringence": 0.076, "reflectance_below_the_gap": 0.162, "electronic_polarisability_Å3_per_formula_unit": 21.2, "static_permittivity_tensor": [[27.5, 0, 19.7], [0, 12.7, 0], [19.7, 0, 39.0]], "electronic_permittivity_tensor": [[5.56, 0, 0.17], [0, 5.48, 0], [0.17, 0, 5.44]], "born_charges_e": [{"site": "Sn1", "mean": 3.11, "tensor": [[3.12, -0.1, -0.04], [0.06, 3.34, -0.01], [0.01, 0.24, 2.87]]}, {"site": "Sn2", "mean": 2.91, "tensor": [[3.08, 0, 0.2], [0.19, 2.83, 0.04], [0.4, 0.35, 2.81]]}, {"site": "Sn3", "mean": 2.98, "tensor": [[2.93, 0.48, 0.82], [0.3, 2.86, 0.27], [0.49, 0.15, 3.14]]}, {"site": "Ge", "mean": 3.69, "tensor": [[3.59, -0.35, 0.01], [-0.03, 3.79, -0.06], [-0.03, -0.02, 3.71]]}, {"site": "O1", "mean": -2.71, "tensor": [[-2.84, -1.29, -0.39], [-0.98, -2.83, 0.68], [-0.35, 1.03, -2.46]]}, {"site": "O2", "mean": -2.45, "tensor": [[-2.76, 0.41, -0.54], [0.77, -2.35, -0.43], [-0.13, -0.87, -2.26]]}, {"site": "O3", "mean": -2.58, "tensor": [[-2.58, -0.49, 0.64], [-0.6, -2.5, -0.08], [0.51, -0.16, -2.66]]}, {"site": "O4", "mean": -2.54, "tensor": [[-2.32, -0.41, -0.22], [-0.09, -2.31, 0.47], [-0.51, 0.34, -2.97]]}, {"site": "O5", "mean": -2.41, "tensor": [[-2.22, -0.39, -0.49], [-0.71, -2.83, 0.42], [-0.4, 0.25, -2.17]]}], "infrared_active_frequencies_cm-1": [33, 42, 52, 63, 74, 76, 83, 87, 96, 103, 109, 117, 120, 134, 137, 159, 160, 178, 179, 188, 194, 200, 208, 226, 227, 242, 248, 263, 269, 282, 317, 323, 334, 366, 369, 396, 397, 398, 427, 458, 462, 518, 573, 642, 645, 688, 688, 693, 720, 750, 757], "permittivity_that_each_adds": [9.62, 0.05, 0.01, 0.0, 0.75, 0.04, 0.05, 1.95, 0.07, 0.12, 0.18, 0.04, 0.38, 0.02, 1.95, 0.27, 0.39, 0.0, 0.19, 0.01, 0.07, 0.21, 0.03, 0.39, 0.13, 0.07, 0.34, 0.08, 0.14, 0.08, 0.03, 0.28, 0.24, 0.7, 0.24, 0.0, 0.21, 0.25, 0.19, 0.02, 0.13, 0.39, 0.11, 0.01, 0.23, 0.07, 0.14, 0.04, 0.01, 0.01, 0.0], "other_optical_frequencies_cm-1": [], "highest_polar_longitudinal_frequency_cm-1": 760}, "ground_state": {"method": "r²SCAN", "program": "dft", "energy_above_hull_meV_per_atom": 90, "magnetic_order": "none"}, "notes_on_the_results": {"notes": ["Of the 20.9 that the ions add to the mean permittivity, 9.62 comes from the vibration at 33 cm⁻¹ (kinetic energy 86% Sn), 1.95 from that at 137 cm⁻¹ (52% Sn and 42% O) and 1.95 from that at 87 cm⁻¹ (79% Sn and 17% O). The polar vibrations' mean frequency, weighted by what each adds and taken over inverse squares, is 47 cm⁻¹.", "The lowest optical vibration's kinetic energy is 86% Sn, and the highest one's 99% O."]}, "run_times": {"this_property": ["r²SCAN DFPT Γ-point phonons, permittivity and Born charges with their ground state (18 atoms, 60 k-points, further k-points of its own for the field's response): 5.7 min on 4 vCPUs (AMD EPYC).", "r²SCAN DFPT Γ-point phonons with their ground state (18 atoms, 192 k-points): 3.7 min on 16 vCPUs (Intel Xeon).", "Together these used 81 vCPU-minutes."]}}